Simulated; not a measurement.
{"formula": "CaMnSbO6", "space_group": "P-31c", "property": "magnetic ordering temperature, exchange couplings and magnons", "method": {"name": "r²SCAN linear response, with a classical Monte Carlo", "program": "The DFT code and UppASD 6.0.2"}, "notes": ["The spins are turned slightly, with all the electrons free to relax, and the energy is mapped on E = −Σ J e·e over pairs of unit vectors, so a positive J favours parallel spins.", "The response leaves out the U with which the crystal was relaxed.", "The Curie–Weiss temperature is much rougher than an ordering temperature, and can have the wrong sign where couplings compete.", "A coupling's neighbours are the number of such pairs that an atom of its first site has, on average.", "The values leave out spin–orbit coupling.", "The remaining notes are on the crystal's structure and ground state.", "r²SCAN+U can choose the wrong magnetic order, or give one to a crystal that really has none."], "caution": "Some of these results are doubtful; see the notes after them.", "structure": {"cell": {"a": 5.114, "c": 9.931}, "sites": [["Ca", "2b", 0, 0, 0], ["Mn", "2c", "1/3", "2/3", 0.25], ["Sb", "2d", "2/3", "1/3", 0.25], ["O", "12i", 0.0134, 0.3758, 0.1432]], "relaxed_in": "r²SCAN+U (U = 1.7 eV on Mn)", "starting_structure": "a calculated one from the Alexandria database"}, "values": {"curie_temperature_K": 297, "mean_field_temperature_K": 378, "curie_weiss_temperature_K": 378, "model_keeps_the_order": true, "magnon_bandwidth_meV": 132, "spin_wave_stiffness_meV_Å2": 475, "exchange_stiffness_pJ_per_m": 3.4, "mean_spins_with_what_they_induce_μB": {"Mn": 2.0}, "chief_couplings": [{"pair": "Mn–Mn", "distance_Å": 5.11, "neighbours": 6, "J_meV": 10.6}, {"pair": "Mn–Mn", "distance_Å": 5.78, "neighbours": 6, "J_meV": 5.5}, {"pair": "Mn–Mn", "distance_Å": 9.26, "neighbours": 6, "J_meV": 0.29}, {"pair": "Mn–Mn", "distance_Å": 9.26, "neighbours": 6, "J_meV": -0.11}]}, "ground_state": {"method": "r²SCAN+U", "program": "dft", "energy_above_hull_meV_per_atom": 130, "magnetic_order": "ferromagnetic"}, "notes_on_the_results": {"notes": ["An oxide or a halide without a gap is often a false metal, whose couplings can be far from the real crystal's.", "In this calculation it is a metal.", "All of one atom's couplings add up to: Mn +97.7 meV. The model fades them out between 12 and 24 Å, and each sum is of the faded ones, though the chief couplings are given whole.", "In the model this order is stable against every small turn, so no spiral, canting or other order lies lower.", "The magnons are from linear spin-wave theory without anisotropy. The higher magnons would be broadened by the electrons' spin flips.", "The response is on a k-mesh of 500 points, with a smearing of 0.1 eV.", "A metal's distant couplings converge slowly. In our test on 142 metals of up to 16 atoms, by the force theorem, a k-mesh 1.5 times as fine, with the couplings faded out by 36 Å, changed the mean-field temperature by a median 1%. It changed those stiffnesses and magnon speeds that we would give as values by a median 3%, and one in ten by over 14%, and it reversed the order's stability against small turns in 9 of the metals.", "The remaining notes are on the crystal's structure and ground state.", "The crystal comes out as a metal with its U, which suits insulators: a U favours moments, and an order of charges or orbitals that would open a gap can be missed."]}, "run_times": {"this_property": ["r²SCAN single point (18 atoms, 75 k-points, spin-polarised, light settings): 19 s on 4 vCPUs (AMD EPYC).", "r²SCAN single point with exchange couplings (18 atoms, 500 k-points, spin-polarised): 15 min on 4 vCPUs (Intel Xeon).", "UppASD, classical Heisenberg Monte Carlo temperature scan with the model's ground state and spin waves (2 spins and 490 couplings per cell, supercells of some thousands of spins): 2.0 min on 2 vCPUs (AMD EPYC).", "Together these used 64 vCPU-minutes."]}}